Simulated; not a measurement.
{"formula": "Li4UTi3S8", "space_group": "R-3m", "property": "Bader charges", "method": {"name": "r²SCAN, with Bader's analysis of the density", "program": "our DFT code", "known_error": "In our tests on over 100 crystals, our DFT code's and VASP's mean charges of an element differed by 0.01 e in the median, and by about 0.3 e at most, in perchlorates, where our DFT code's match a calculation with all the electrons."}, "notes": ["A Bader charge is not an oxidation state: in a salt it's usually smaller, and in an alloy it also counts how the atoms share the space.", "Our own script averages the atoms' charges, and gives any maximum of the density on a bond between two like atoms of a non-metal or metalloid to those atoms.", "The values leave out spin–orbit coupling.", "The remaining notes are on the crystal's structure and ground state.", "A partly filled 5f shell has several states in r²SCAN, and a calculation can end in one that is up to 0.1 eV per atom above the lowest, with another gap and another ranking of the magnetic orders.", "The ground state's moments on uranium are the spins alone, without the orbital moments that spin–orbit coupling brings. The real moments on uranium, and their order, may be quite different, or they may vanish.", "r²SCAN puts the filled 5f levels of uranium too high and the empty ones too low, so the real gap may be much wider than r²SCAN's.", "r²SCAN can choose the wrong magnetic order, or give one to a crystal that really has none."], "caution": "The crystal's structure or ground state is in some doubt; see the notes after the results.", "structure": {"cell": {"a": 7.261, "c": 18.402}, "sites": [["Li", "3a", 0, 0, 0], ["Li", "9e", 0.5, 0, 0], ["U", "3b", 0, 0, 0.5], ["Ti", "9d", 0.5, 0, 0.5], ["S", "6c", 0, 0, 0.2429], ["S", "18h", 0.1591, 0.8409, 0.0854]], "relaxed_in": "r²SCAN", "starting_structure": "a calculated one from the Alexandria database"}, "values": {"mean_charges_e": {"Li": 0.91, "U": 2.02, "Ti": 1.65, "S": -1.32}, "mean_basin_volumes_Å3": {"Li": 3.7, "U": 18.3, "Ti": 10.2, "S": 27.0}}, "ground_state": {"method": "r²SCAN", "program": "our DFT code", "energy_above_hull_meV_per_atom": 19, "magnetic_order": "antiferromagnetic", "kind_of_order_is_decided_in_this_method": false}, "notes_on_the_results": {"notes": ["The remaining notes are on the crystal's structure and ground state.", "The magnetic order is undecided, since the lowest states are too close to rank with confidence."]}, "run_times": {"this_property": ["Our DFT code, r²SCAN single point with Bader charges (32 atoms, 512 k-points, spin-polarised): 62 s on 16 vCPUs (Intel Xeon)."]}}